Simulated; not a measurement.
{"formula": "CoInSn", "space_group": "Fddd", "property": "Bader charges", "method": {"name": "r²SCAN, with Bader's analysis of the density", "program": "our DFT code", "known_error": "In our tests on over 100 crystals, our DFT code's and VASP's mean charges of an element differed by 0.01 e in the median, and by about 0.3 e at most, in perchlorates, where our DFT code's match a calculation with all the electrons."}, "notes": ["A Bader charge is not an oxidation state: in a salt it's usually smaller, and in an alloy it also counts how the atoms share the space.", "Our own script averages the atoms' charges, and gives any maximum of the density on a bond between two like atoms of a non-metal or metalloid to those atoms.", "Electrons between the atoms, as in an electride, count as an atom's unless the density has a maximum there.", "The values leave out spin–orbit coupling.", "The remaining notes are on the crystal's structure and ground state.", "r²SCAN puts the magnetic metals Cr, Fe and Co too low in energy beside many of their compounds, so one that has been made can seem unstable, most of all where that element is among its competing phases. r²SCAN puts grey tin, the reference for Sn, about 0.1 eV per atom too far below white tin, the metal (against the real difference in Mehl et al., arXiv:2010.07168). So a metal's formation energy can be about 0.1 eV too high for each Sn atom, as our fit to measured intermetallics also finds, with a wide scatter. That changes its energy above the hull only where elemental Sn is a competing phase."], "caution": "The crystal's structure or ground state is in some doubt; see the notes after the results.", "structure": {"origin_choice": 2, "cell": {"a": 5.164, "b": 9.57, "c": 17.763}, "sites": [["Co", "16g", 0.125, 0.125, 0.2527], ["In", "16f", 0.125, 0.2836, 0.125], ["Sn", "16g", 0.125, 0.125, 0.54]], "relaxed_in": "r²SCAN", "starting_structure": "a calculated one from the Alexandria database"}, "values": {"mean_charges_e": {"Co": -0.37, "In": 0.27, "Sn": 0.1}, "mean_basin_volumes_Å3": {"Co": 14.1, "In": 19.4, "Sn": 21.4}}, "ground_state": {"method": "r²SCAN", "program": "our DFT code", "energy_above_hull_meV_per_atom": 92, "magnetic_order": "antiferromagnetic"}, "notes_on_the_results": {"notes": ["The remaining notes are on the crystal's structure and ground state.", "DFT often gives a metal weak moments that the real one lacks, so this one's may not be real."]}, "run_times": {"this_property": ["Our DFT code, r²SCAN single point with Bader charges (12 atoms, 480 k-points, spin-polarised): 1.8 min on 16 vCPUs (AMD EPYC)."]}}